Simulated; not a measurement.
{"formula": "Ba2Ca", "space_group": "I4/mmm", "property": "orbital make-up of the electronic states", "method": {"name": "r²SCAN, with Löwdin's projections of the states", "program": "our DFT code", "known_error": "In our tests on 61 crystals, our DFT code and VASP agreed within 0.05 eV on a centre and 1 point on a share nine times in ten, but another choice of orbitals often changes a share by 10 to 60% of itself, and typically moves a centre by 0.1 eV, or by 0.3 for an early metal's d and 0.7 for a metal's p."}, "notes": ["Our DFT code projects the states on free atoms' orbitals, made orthogonal by Löwdin's method, and our own script averages over energy, so counts and shares are approximate."], "caution": "The crystal's structure or ground state is in some doubt; see the notes after the results.", "values": {"filled_shells": null, "shares_at_the_fermi_level_percent": null}, "structure": {"cell": {"a": 4.836, "c": 15.149}, "sites": [["Ba", "4e", 0, 0, 0.3442], ["Ca", "2a", 0, 0, 0]], "relaxed_in": "r²SCAN", "starting_structure": "a calculated one from the Alexandria database"}, "ground_state": {"method": "r²SCAN", "program": "our DFT code", "energy_above_hull_meV_per_atom": 14, "magnetic_order": "ferromagnetic"}, "notes_on_the_results": {"notes": ["A run for this analysis departs from the ground state's: the energy differs by over 25 meV per atom and a moment differs by 0.49 μB. So one of the two isn't converged, or they are in different states. For that reason its figures, which follow, don't count as the crystal's values. Filled states per atom, of the shells that this analysis covers, with their centre, and in brackets their mean energies around the 10% and the 90% mark: Ba 5p, 6.0 electrons at −14.61 eV (−14.75 to −14.50). Energies are from the Fermi level, and states are counted down to −17 eV. A shell may have gaps between its marks, and a little weight in a distant band can pull either one far out.", "A run for this analysis departs from the ground state's: the energy differs by over 25 meV per atom and a moment differs by 0.49 μB. So one of the two isn't converged, or they are in different states. For that reason its figures, which follow, don't count as the crystal's values. States at the Fermi level, per eV and per atom of each element: Ba 5d 0.783 and Ca 3d 0.393. So the states there are 69% Ba 5d, 17% Ca 3d and 14% in other orbitals. The d shells of Ba and Ca are wide enough to take in part of their neighbours' states, so their shares can be too high. All the states, of both spins, per eV and atom: 0.758 at the Fermi level. Below it they average 1.669 over 0.3 eV and 1.012 over 1.5 eV, and above it 1.485 and 1.987. Averaged over about 0.1 eV, the curve that gives those means has 1.727 at its own Fermi level, so the figures at the Fermi level depend much on how the states are smeared and sampled. Within 1.5 eV of the Fermi level, and averaged over about 0.1 eV, that density is highest (3.09) at +1.35 eV. It is lowest (0.54) at the lower end of that range.", "The remaining notes are on the crystal's structure and ground state.", "DFT often gives a metal weak moments that the real one lacks, so this one's may not be real."]}, "run_times": {"this_property": ["Our DFT code, r²SCAN single point with density of states, 4 runs (3 atoms, 14×14×14 k-mesh for the density of states, spin-polarised): from 28 s (8×8×8 k-mesh) to 51 s (12×12×12 k-mesh) on 16 vCPUs (AMD EPYC), summing to 2.6 min.", "Of these, the runs added for the analysis of the shells (methods run: r²SCAN) used 21 vCPU-minutes.", "Of these, the runs added for the analysis of the Fermi level (methods run: r²SCAN) used 21 vCPU-minutes.", "A calculation may also rest on runs that weren't added for it."]}}